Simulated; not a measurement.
{"material": "amorphous Si₇₂P₂₈ oxide", "nominal_atomic_percent": {"O": 68.15, "P": 8.92, "Si": 22.93}, "how_its_cells_were_made": "The learned potential PET-MAD-S 1.6 cooled 6 melts of about 100 atoms (starting temperature 4200 to 4500 K) at 92 to 99 K/ps, with its pressure corrected to DFT's, to 45% of their starting temperature, and then to 300 K in a few ps. VASP, in r²SCAN+rVV10 without spin, then relaxed each glass's atoms and volume at 0 K. Springs kept the hot anions from pairing. So fast a quench leaves more disorder than a real glass has, and the composition may really crystallise or unmix.", "cell": "Number 6 of 6. One cell's values scatter about the glass's.", "atoms_in_the_cell": {"O": 71, "P": 10, "Si": 23}, "structure": {"method": "A learned potential's quench, last relaxed in r²SCAN+rVV10 by our DFT code.", "cubic_cell_side_angstrom": 11.272, "positions_angstrom": {"O": [[2.59, 0.79, 10.31], [9.96, 1.12, 4.7], [1.57, 9.75, 10.27], [3.33, 7.17, 4.58], [5.1, 0.82, 9.89], [2.17, 7.17, 9.17], [8.97, 7.61, 10.11], [3.77, 2.73, 8.75], [9.33, 7.31, 7.64], [6.23, 11.07, 7.19], [11.1, 8.3, 9.18], [7.49, 1.25, 5.45], [6.93, 1.26, 0.45], [10.98, 10.58, 6.59], [6.68, 9.15, 9.43], [0.87, 5.28, 4.23], [9.6, 4.47, 7.79], [1.72, 9.06, 3.6], [5.39, 6.19, 3.45], [1.68, 10.71, 1.42], [4.74, 8.98, 7.84], [2.76, 5.66, 11.09], [7.55, 5.46, 6.37], [9.86, 5.15, 3.08], [8.8, 0.37, 7.6], [0.39, 5.33, 1.22], [8.39, 2.47, 3.19], [10.61, 1.86, 7.04], [10.62, 5.9, 9.41], [6.26, 7.07, 8.08], [9.18, 0.83, 1.44], [6.73, 7.84, 5.57], [7.24, 8.06, 0.59], [9.97, 5.85, 5.44], [2.64, 7.19, 2.04], [10.85, 7.35, 3.65], [2.81, 2.48, 3.17], [10.87, 3.06, 9.56], [3.61, 4.65, 4.42], [1.04, 7.46, 0.22], [4.88, 3.3, 2.69], [3.71, 0.12, 7.91], [8.94, 5.8, 0.71], [9.72, 3.45, 1.05], [4.97, 5.99, 6.0], [1.17, 0.28, 3.87], [4.36, 1.18, 1.19], [10.85, 0.34, 8.91], [4.31, 10.18, 5.59], [9.01, 1.42, 10.34], [1.39, 4.74, 9.26], [8.22, 9.96, 5.82], [8.17, 10.43, 11.13], [9.72, 8.14, 1.36], [1.77, 1.7, 7.56], [4.68, 0.58, 3.66], [10.72, 9.91, 2.84], [0.6, 3.96, 7.17], [6.44, 9.95, 3.99], [11.1, 2.22, 2.77], [5.06, 3.8, 10.63], [5.86, 4.04, 8.14], [8.54, 8.49, 3.66], [4.76, 7.72, 10.07], [4.16, 9.22, 3.09], [3.79, 5.25, 8.85], [5.67, 10.27, 0.43], [0.22, 0.87, 11.19], [0.93, 2.46, 5.26], [8.94, 3.48, 5.5], [2.73, 4.74, 2.02]], "P": [[5.53, 8.16, 8.91], [10.37, 0.32, 7.43], [2.53, 5.69, 9.58], [4.83, 3.89, 9.17], [9.97, 7.24, 8.95], [8.31, 0.65, 0.19], [4.43, 6.06, 4.54], [3.45, 3.94, 3.02], [10.81, 5.85, 4.14], [0.8, 2.48, 6.81]], "Si": [[6.43, 6.56, 6.53], [8.66, 2.11, 4.76], [10.64, 1.55, 9.99], [2.98, 8.13, 3.28], [1.53, 11.14, 11.11], [4.73, 10.46, 7.13], [7.49, 8.99, 4.76], [3.66, 1.17, 9.13], [9.95, 8.49, 2.91], [1.19, 8.19, 10.08], [5.43, 0.59, 0.15], [4.24, 1.75, 2.68], [7.65, 0.02, 6.49], [9.61, 2.29, 2.15], [4.87, 10.29, 4.08], [0.19, 1.49, 4.18], [1.81, 6.19, 1.06], [8.7, 7.35, 0.41], [1.02, 10.3, 2.87], [6.83, 9.38, 11.04], [10.12, 4.98, 1.46], [11.06, 4.43, 8.63], [9.02, 4.84, 6.36]]}}, "density": {"method": "The volume that VASP's r²SCAN+rVV10 gave after the learned potential's quench.", "known_error": "It was 4% from the measured density (root mean square) in 45 oxide glasses and dense films.", "g_per_cm3": 2.42}, "thermal_conductivity": {"method": "Calculated by the harmonic theory of Allen and Feldman, in r²SCAN+rVV10 without spin, by our plane-wave PAW DFT code. That relaxed the cell's atoms again at its volume, to 0.003 eV/Å, and found its force constants by perturbation theory, at 500 eV and Γ. They were interpolated to 4×4×4 wavevectors, with the long-ranged forces of the Born charges. A mode's diffusivity sums its couplings to the others by the heat flux, and we gave that sum's delta function a Gaussian's standard deviation of 1.5 meV, which is four spacings of the lower half of the modes. The modes have Bose–Einstein statistics, and the structure is frozen at every temperature. Anharmonicity, the long free paths of sound waves, any electrons' heat and a film's interfaces are left out.", "known_error": "It usually reads low, and it failed its check on films. For about 55 bulk oxide glasses at room temperature, it gave a median 0.8 of the measured value, and 0.65 to 1.1 for eight in ten. About a quarter of those were measured as diffusivities, which we multiplied by our own heat capacities. For 19 oxide and nitride films the median was 0.8 too, but that range was 0.5 to 1.6, and it predicted the changes between one laboratory's films no better than assuming none. In–Zn and In–Ga–Zn oxides read 0.45 to 0.75, and no oxide of Hf or Zr could be checked. Other temperatures are nearly unchecked, and the cold values can be much lower still, as Si₃N₄'s was at 100 K.", "cautions": ["Some of these results are doubtful; see the notes after them."], "at_300_k_w_per_m_k": 0.846, "along_x_y_and_z_at_300_k_w_per_m_k": [0.695, 1.02, 0.825], "by_temperature_w_per_m_k": {"100 K": 0.433, "150 K": 0.591, "200 K": 0.703, "250 K": 0.784, "300 K": 0.846, "400 K": 0.933, "500 K": 0.988, "600 K": 1.02}, "notes_on_the_results": {"cautions": ["In this cell, some interpolated modes away from Γ are imaginary, and are left out."]}}, "dielectric_response": {"method": "Perturbation theory in r²SCAN+rVV10 by our DFT code, on a shifted 2×2×2 mesh, with the ions' part from the harmonic modes at Γ. One soft mode can dominate that part in a cell.", "known_error": "These weren't themselves checked against measurements. In 356 oxide cells both constants were a median 2% above those of a method in VASP, whose static constant erred by about 25% against measured oxides. That one was 1.6 to 1.8 times too high for five of nine films with much La or Zr, and only 0.4 to 0.6 of the four highest measured constants, those of Nb₂O₅, SrTa₂O₆, LaLuO₃ and a bismuth borate.", "electronic_dielectric_constant": 2.27, "static_dielectric_constant": 4.71, "mean_born_charges_e": {"O": -1.56, "P": 3.35, "Si": 3.36}}, "run_times": ["r²SCAN+rVV10 relaxation, perturbation theory with a field and Allen–Feldman sums in our DFT code (104 atoms): 417 s on 16 vCPUs (AMD EPYC)."]}